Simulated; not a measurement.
{"formula": "Ba4Sb2O", "space_group": "I4/mmm", "property": "surface energy and band edges", "of": {"face": "(0 0 1)", "termination": "Ba, with Sb at 0.60 Å beneath it as cut"}, "method": {"name": "r²SCAN+rVV10 on a slab, with HSE06 for the band edges that are marked so", "program": "dft", "known_error": "In our tests on ten faces, ionisation energies were on average 0.4 eV off in HSE06 and 0.8 in r²SCAN, and up to 1.1 and 1.7 too low (MgO), and seven faces' affinities 0.3 and 0.4 eV off on average, and up to 0.9 and 1.2; the surface energy is untested."}, "notes": ["The band edges are the crystal's own, and leave out the face's states in the gap.", "The cut breaks 7.3 Ba–Sb (3.50 Å) bonds per nm², for the two new faces together.", "The slab is bare and stoichiometric. A learned potential (PET-OMat) chose its cut and starting positions, from which r²SCAN+rVV10 relaxed it, with its middle held. A reconstruction may have been missed.", "The remaining notes are on the crystal's structure and ground state.", "Without spin–orbit coupling, a narrow gap in r²SCAN+rVV10 of a compound of Sb, Te, Hg or Tl can be too wide as well as too narrow.", "With spin–orbit coupling a gap in r²SCAN+rVV10 is usually too narrow, so it needn't be nearer the real one than the gap without."], "values": {"surface_energy_J_per_m2": 0.42, "ionisation_energy_eV": 3.58, "electron_affinity_eV": 2.67, "ionisation_energy_hse06_eV": 3.71, "electron_affinity_hse06_eV": 2.56, "gap_at_face_eV": 0.45, "filled_surface_states_above_valence_top_eV": 0.46, "tensile_surface_stress_averaged_over_directions_N_per_m": 0.8, "outer_atoms_move_out_from_slab_middle_A": {"Ba": -0.01}}, "structure": {"cell": {"a": 5.247, "c": 18.236}, "sites": [["Ba", "4c", 0, 0.5, 0], ["Ba", "4e", 0, 0, 0.1704], ["Sb", "4e", 0, 0, 0.3623], ["O", "2a", 0, 0, 0]], "relaxed_in": "r²SCAN+rVV10", "starting_structure": "a calculated one from the Materials Project", "slab": {"atoms": 21, "thickness_A": 27.4, "surface_cell": {"a": 5.25, "b": 5.25, "gamma": 90.0}}}, "ground_state": {"method": "r²SCAN+rVV10", "program": "dft", "energy_above_hull_meV_per_atom": 0, "magnetic_order": "none"}, "notes_on_the_results": {"notes": ["The values leave out spin–orbit coupling, which takes the crystal's gap from 0.91 to 0.72 eV, and can move both band edges."]}, "run_times": {"this_property": ["The learned potential PET-OMat, first guess at the structure, which DFT may not use (7 atoms): 9 s on 4 vCPUs (AMD EPYC).", "The learned potential PET-OMat, screening and relaxations of candidate slabs, 3 runs (at most 128 atoms): from 47 s (1 face) to 3.1 min (14 faces) on 16 vCPUs (Intel Xeon), summing to 4.8 min.", "r²SCAN+rVV10 relaxation in a fixed cell, 10 runs (cell with vacuum): from 13 s (14 atoms, 25 k-points, 5 steps) to 2.8 min (84 atoms, 6 k-points, 6 steps) on 16 vCPUs (AMD EPYC), summing to 13 min.", "r²SCAN+rVV10 single point, 6 runs: from 16 s (14 atoms, 16 k-points, cell with vacuum) to 43 s (21 atoms, 8 k-points, cell with vacuum) on 4 vCPUs (AMD EPYC), summing to 2.7 min.", "r²SCAN+rVV10 single point, 13 runs: from 9 s (14 atoms, 81 k-points) to 2.0 min (84 atoms, 9 k-points, cell with vacuum) on 16 vCPUs (AMD EPYC), summing to 11 min.", "r²SCAN+rVV10 single point with band energies, 5 runs (cell with vacuum): from 27 s (21 atoms, 36 k-points, bands at 17 k-points) to 3.2 min (84 atoms, 9 k-points, bands at 14 k-points) on 16 vCPUs (AMD EPYC), summing to 9.0 min.", "r²SCAN+rVV10 single point with band energies, 2 runs (7 atoms, bands at 1 k-point): 10 s (75 k-points) and 10 s (72 k-points) on 4 vCPUs (AMD EPYC).", "HSE06 single point with band energies (7 atoms, 75 k-points, bands at 3 k-points): 22 s on 16 vCPUs (AMD EPYC).", "HSE06 single point, 2 runs (cell with vacuum): 2.4 min (14 atoms, 16 k-points) and 8.9 min (21 atoms, 8 k-points) on 16 vCPUs (AMD EPYC).", "HSE06 single point, 2 runs (4 k-points, cell with vacuum): 24 min (42 atoms) and 3.7 h (56 atoms) on 32 vCPUs (AMD EPYC).", "Together these used 144 vCPU-hours.", "These runs were for 5 cuts of its faces together."]}}